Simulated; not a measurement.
{"formula": "YBi2S4Cl", "space_group": "C2/m", "property": "band gap", "method": {"name": "HSE06, without phonons or spin–orbit coupling, but for the values that name the coupling", "program": "dft", "known_error": "In our tests on 56 compounds of Tl, Pb or Bi, HSE06 without spin–orbit coupling missed the measured gap by 0.5 eV on average, and was usually too wide."}, "notes": ["The change that spin–orbit coupling makes to the gap is from HSE06 made self-consistent with it.", "In our tests on 16 gaps under 4 eV, HSE06 with the coupling was 0.2 eV narrower than measured on average, and it can be 1 eV narrower in an ionic crystal.", "Coordinates of k are in the reciprocal axes of the conventional cell."], "structure": {"cell": {"a": 12.701, "b": 3.965, "c": 8.414, "beta": 114.09}, "sites": [["Y", "2a", 0, 0, 0], ["Bi", "4i", 0.2065, 0, 0.7189], ["S", "4i", 0.1669, 0, 0.3282], ["S", "4i", 0.3713, 0, 0.0549], ["Cl", "2d", 0, 0.5, 0.5]], "relaxed_in": "r²SCAN+rVV10", "starting_structure": "a calculated one from the Open Quantum Materials Database"}, "values": {"band_gap_eV": 2.45, "gap_type": "indirect", "valence_top_at": "Γ", "conduction_bottom_at": "zone-boundary point k = (1, 0, 0)", "least_direct_gap_eV": 2.75, "least_direct_gap_at": "zone-boundary point k = (1, 0, 0)", "band_gap_with_spin_orbit_eV": 1.97, "least_direct_gap_with_spin_orbit_eV": 2.26}, "ground_state": {"method": "r²SCAN+rVV10", "program": "dft", "energy_above_hull_meV_per_atom": 43, "band_gap_eV": 2.0, "band_gap_with_spin_orbit_eV": 1.54, "magnetic_order": "none"}, "run_times": {"this_property": ["HSE06 single point with band energies (8 atoms, 60 k-points, bands at 6 k-points): 29 s on 16 vCPUs (Intel Xeon).", "HSE06 single point (8 atoms, 24 k-points): 7 s on 16 vCPUs (Intel Xeon).", "HSE06+SOC single point (8 atoms, 24 k-points): 22 s on 16 vCPUs (AMD EPYC).", "Together these used 15 vCPU-minutes."]}}